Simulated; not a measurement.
{"formula": "LiNbO3", "space_group": "R3c", "property": "a dopant's or impurity's charge states, levels and formation energy", "of": {"defect": "Gd on Li's site"}, "series": ["Guests on Li's site in LiNbO3 (R3c)", "Gd on Li's site in different crystals"], "results": {"r²SCAN": {"method": {"name": "r²SCAN supercell at one k-point, searched from several starting structures in PBEsol, corrected for its size, and set against HSE06's band edges, with the energies of the states that are stable or nearly so from a larger supercell of 190 atoms, with the 4f electrons of Gd held in the core, as many as Gd³⁺ has", "program": "VASP 6.6.1 for the supercells and the alignment of the band edges, and our DFT code for the host's permittivities, gap in HSE06 and competing phases, with our own scripts for the search, the relaxations and the size correction", "known_error": "As it's run here, against 16 measured levels of s and p elements on a site (12 in Si or Ge), this method was 0.09 eV off on average, or 7% of the gap (34% at worst), where guessing mid-gap is 31% off. That passed our mark. It gave no value for 2 more. The tests of the method as it's run here weren't blind: the calculation, and our rules for which values count, were refined after results on those cases had been seen, though nothing was fitted to them. Any level at which the 4f shell of Gd gains or loses an electron is missing, and so is any charge that needs one. Formation energies were checked only for 8 interstitial 3d metals in Si, and were 0.43 eV (16%) from measured ones on average, and mostly too low.", "formation_energies": "They are VASP's, all raised by 0.01 eV, which is our DFT code's difference from it on single points at a charge of +2, each with its own elements. That is because VASP's PAW files here are lighter."}, "values": {"host_band_gap_in_HSE06_eV": 5.03, "stable_charges": [2, 1], "further_charges_may_be_stable": true, "transition_levels": [{"charges": "+2/+1", "above_valence_band_eV": null, "below_conduction_band_eV": null}], "formation_energy_with_fermi_level_at_valence_band_top_eV": {"+2": -6.47, "+1": null}, "formation_energy_with_fermi_level_in_mid_gap_eV": -1.44, "growth_for_these_energies": {"favours_the_defect": "most", "chemical_potentials_from_elements_at_0_K_eV": {"Gd": -4.79, "Li": -1.75}, "in_equilibrium_with": ["solid LiNbO₂ from the Materials Project", "solid GdNbO₄ from the Materials Project"]}, "unpaired_electrons_outside_4f_shells": {"+2": 0, "+1": 1}}, "bader_charges": {"method": "Bader's partition of r²SCAN's density in our DFT code, on VASP's structures and spins, in units of e. They are usually much smaller than formal charges.", "by_the_cell's_charge": {"+2": {"guest": 2.18, "atom_that_it_replaces": 0.91, "nearest_neighbours": [{"element": "O", "count": 6, "mean_charge": -1.28, "in_the_perfect_crystal": -1.26}]}}}, "second_code": {"method": "Our DFT code repeated the stable states in r²SCAN as single points on VASP's structures and spins, with its own PAW files and its own energies of the elements. It then searched each for a lower electronic state, with the spin free and the atoms held. The structures, the band edges, any change in a larger supercell and any hydrogen-like estimate are taken from the first calculation, so those aren't checked. For a localised carrier only the closed shell at its structure was repeated, since its energy is taken from that.", "formation_energy_from_the_elements_in_mid_gap": {"VASP_eV": -4.5, "dft_eV": -4.49, "difference_as_percent": 0.4}, "search_by_charge": {"+2": "It found no state more than 0.05 eV lower."}}}, "HSE06": {"method": {"name": "HSE06 supercell at one k-point, with the atoms relaxed from where r²SCAN left them after a search in PBEsol, and corrected for its size, with r²SCAN's changes of energy in a larger supercell of 190 atoms, with the 4f electrons of Gd held in the core, as many as Gd³⁺ has", "program": "Our DFT code, after the semilocal runs in VASP 6.6.1, with our own scripts for the search, the relaxations and the size correction", "known_error": "As it's run here, against 18 measured levels of s and p elements on a site (13 in Si or Ge), this method was 0.08 eV off on average, or 9% of the gap (36% at worst), and mostly too high, where guessing mid-gap is 32% off. That passed our mark. The tests of the method as it's run here weren't blind: the calculation, and our rules for which values count, were refined after results on those cases had been seen, though nothing was fitted to them. Any level at which the 4f shell of Gd gains or loses an electron is missing, and so is any charge that needs one."}, "values": {"host_band_gap_eV": 5.13, "stable_charges": [2, 1, 0], "further_charges_may_be_stable": true, "transition_levels": [{"charges": "+2/+1", "above_valence_band_eV": 4.51, "below_conduction_band_eV": 0.62}, {"charges": "+1/0", "above_valence_band_eV": null, "below_conduction_band_eV": null}]}}, "DD-RSH-CAM": {"method": {"name": "DD-RSH-CAM supercell at one k-point, with the atoms relaxed from where r²SCAN left them after a search in PBEsol, and corrected for its size, with r²SCAN's changes of energy in a larger supercell of 190 atoms, with the 4f electrons of Gd held in the core, as many as Gd³⁺ has", "program": "Our DFT code, after the semilocal runs in VASP 6.6.1, with our own scripts for the search, the relaxations and the size correction", "known_error": "As it's run here, against 16 measured levels of s and p elements on a site (13 in Si or Ge), this method was 0.10 eV off on average, or 10% of the gap (42% at worst), and mostly too high, where guessing mid-gap is 31% off. That passed our mark. It gave no value for 2 more. The tests of the method as it's run here weren't blind: the calculation, and our rules for which values count, were refined after results on those cases had been seen, though nothing was fitted to them. Any level at which the 4f shell of Gd gains or loses an electron is missing, and so is any charge that needs one."}, "values": {"host_band_gap_eV": 6.19, "stable_charges": [2, 1, 0], "further_charges_may_be_stable": true, "transition_levels": [{"charges": "+2/+1", "above_valence_band_eV": 5.1, "below_conduction_band_eV": 1.09}, {"charges": "+1/0", "above_valence_band_eV": null, "below_conduction_band_eV": null}], "capture_of_a_carrier": {"charge_before": 1, "captures": "hole", "zero_phonon_line_eV": 5.1, "relaxation_energy_eV": 0.8, "mean_phonon_energy_meV": 84, "huang_rhys_factor": 9.5, "classical_barrier_to_nonradiative_capture_eV": 5.81, "emission_peak_if_radiative_eV": 4.3, "emission_width_at_300_K_eV": 0.63}}}}, "formation_energy_from_the_elements_in_mid_gap": {"about": "The guest comes from its element at 0 K, and any atom that it replaces returns to its own, so no compound limits their chemical potentials. The Fermi level is in the middle of HSE06's gap, and each method has its own lowest charge there. The elements have r²SCAN's structures and magnetic orders in each method, but for weak moments and moves worth under 0.05 eV, and any change that r²SCAN found in a larger supercell is added in each. Unless it's noted otherwise, the r²SCAN and rev-vdW-DF2 values are VASP's, shifted by our DFT code's difference from it on single points in r²SCAN. The HSE06 value comes from the same code and supercells as its levels, with no dispersion forces. The rev-vdW-DF2 value comes from single points in VASP on r²SCAN's structures and spins, at each charge within 0.5 eV of the lowest in r²SCAN. HSE06's and rev-vdW-DF2's formation energies haven't been checked against measurements. The 4f electrons of Gd are held in the core, in the metal too, which may move all these values alike by some tenths of an eV.", "r²SCAN": {"program": "VASP, shifted towards our DFT code", "charge": 2, "energy_eV": -4.49}, "HSE06": {"program": "our DFT code", "charge": 2, "energy_eV": -4.44, "by_charge_with_fermi_level_at_valence_band_top_eV": {"+2": -9.57, "+1": -5.07}}, "rev-vdW-DF2": {"program": "VASP, shifted towards our DFT code", "charge": 2, "energy_eV": -4.06}, "agreement": {"on_the_sign": "they agree", "spread_eV": 0.43, "spread_as_percent_of_the_mean_size": 10}}, "explaining_quantities": {"about": "These are for the first supercell, and the charges that came out stable, except those whose energy is only an estimate. Each functional relaxes from the last one's structure, and stops once it's predicted to gain under 8 meV more (16 in r²SCAN, after its first step), so distances may be a few hundredths of an Å off its own minimum, or still the last one's. One k-point can split bonds that should be equal, by as much as 6% for a soft centre in a narrow gap, and so a splitting of that size doesn't show a real distortion. A guest's move off its site may be false too. Orbitals are Kohn–Sham ones at the supercell's one k-point, which misses the band edges, and count from that functional's own valence-band top with no correction for the cell's charge, so they aren't transition levels. The nearest atoms needn't all be bonded.", "host_band_edges_on_r²SCAN's_structure_with_the_mean_potentials_aligned": {"r²SCAN": {"valence_band_top_eV": 0.0, "conduction_band_bottom_eV": 3.94}, "HSE06": {"valence_band_top_eV": -0.71, "conduction_band_bottom_eV": 4.32}}, "host_static_permittivity_in_r²SCAN_principal_values": [24.3, 39.6, 39.6], "r²SCAN": {"moments_and_shares": "within VASP's atomic spheres", "nearest_atoms_of_the_replaced_atom_Å": {"O": [2.03, 2.03, 2.03, 2.23, 2.23, 2.23]}, "by_charge": {"+2": {"nearest_atoms_Å": {"O": [2.18, 2.18, 2.19, 2.41, 2.42, 2.43]}, "guest_off_its_site_Å": 0.42, "largest_move_of_a_host_atom_Å": 0.27, "the_cell's_moment_μB": 0, "highest_filled_orbital": {"eV": -0.04, "percent_on_the_guest": 2}, "lowest_empty_orbital": {"eV": 3.85, "percent_on_the_guest": 0}}, "+1": {"is_settled": false, "nearest_atoms_Å": {"O": [2.17, 2.17, 2.18, 2.4, 2.43, 2.44]}, "guest_off_its_site_Å": 0.43, "largest_move_of_a_host_atom_Å": 0.31, "percent_of_the_trapped_carrier_on_the_guest": 0}}}, "HSE06": {"moments_and_shares": "Hirshfeld's and Voronoi's, in our DFT code", "nearest_atoms_of_the_replaced_atom_Å": {"O": [2.06, 2.06, 2.06, 2.24, 2.25, 2.25]}, "by_charge": {"+2": {"nearest_atoms_Å": {"O": [2.19, 2.19, 2.2, 2.43, 2.44, 2.44]}, "guest_off_its_site_Å": 0.41, "largest_move_of_a_host_atom_Å": 0.24, "the_cell's_moment_μB": 0, "highest_filled_orbital": {"eV": -0.04, "percent_on_the_guest": 0}, "lowest_empty_orbital": {"eV": 5.14, "percent_on_the_guest": 0}}, "+1": {"nearest_atoms_Å": {"O": [2.19, 2.2, 2.2, 2.47, 2.49, 2.51]}, "guest_off_its_site_Å": 0.49, "largest_move_of_a_host_atom_Å": 0.28, "the_cell's_moment_μB": 1, "moment_on_the_guest_μB": 0.01, "highest_filled_orbital": {"eV": 4.26, "percent_on_the_guest": 0}, "lowest_empty_orbital": {"eV": 5.06, "percent_on_the_guest": 0}}}}, "DD-RSH-CAM": {"moments_and_shares": "Hirshfeld's and Voronoi's, in our DFT code", "nearest_atoms_of_the_replaced_atom_Å": {"O": [2.08, 2.08, 2.08, 2.25, 2.26, 2.26]}, "by_charge": {"+2": {"nearest_atoms_Å": {"O": [2.21, 2.21, 2.21, 2.44, 2.44, 2.45]}, "guest_off_its_site_Å": 0.4, "largest_move_of_a_host_atom_Å": 0.24, "the_cell's_moment_μB": 0, "highest_filled_orbital": {"eV": -0.06, "percent_on_the_guest": 0}, "lowest_empty_orbital": {"eV": 6.18, "percent_on_the_guest": 0}}, "+1": {"nearest_atoms_Å": {"O": [2.2, 2.2, 2.21, 2.5, 2.51, 2.53, 2.68, 2.75]}, "guest_off_its_site_Å": 0.51, "largest_move_of_a_host_atom_Å": 0.33, "the_cell's_moment_μB": 1, "moment_on_the_guest_μB": 0.01, "highest_filled_orbital": {"eV": 4.16, "percent_on_the_guest": 0}, "lowest_empty_orbital": {"eV": 6.19, "percent_on_the_guest": 0}}}}}, "structure": {"host": {"relaxed_in": "r²SCAN", "relaxed_by": "our DFT code", "cell": {"a": 5.138, "c": 13.884}, "sites": [["Li", "6a", 0, 0, 0], ["Nb", "6a", 0, 0, 0.2181], ["O", "18b", 0.0448, 0.3435, 0.2812]], "starting_structure": "a measured one from the Crystallography Open Database"}, "defect_in_r²SCAN": {"supercell_vectors_Å": [[-5.138, -8.899, 0.0], [-10.275, 0.0, 0.0], [-5.138, -2.966, -9.256]], "the_16_nearest_atoms_from_the_guest_by_charge_Å": {"+2": [["O", 2.14, 0.07, -0.38], ["O", -1.14, 1.82, -0.38], ["O", -1.03, -1.89, -0.37], ["O", 0.93, 1.24, 1.85], ["O", 0.6, -1.43, 1.86], ["O", -1.55, 0.18, 1.86], ["O", 0.65, 1.47, -2.48], ["O", 0.94, -1.31, -2.48], ["O", -1.62, -0.17, -2.49], ["O", 1.58, -2.8, -0.29], ["O", 1.62, 2.78, -0.29], ["O", -3.23, 0.03, -0.3], ["Nb", 2.71, 1.52, 1.11], ["Nb", -0.05, -3.11, 1.12], ["Nb", -2.67, 1.59, 1.11], ["Nb", 2.69, -1.6, -1.26]], "+1, not settled": [["O", 2.13, 0.02, -0.37], ["O", -0.98, -1.91, -0.36], ["O", -1.16, 1.81, -0.32], ["O", 0.93, 1.21, 1.85], ["O", -1.53, 0.13, 1.88], ["O", 0.63, -1.46, 1.86], ["O", 0.63, 1.41, -2.41], ["O", -1.62, -0.22, -2.47], ["O", 0.99, -1.38, -2.49], ["O", 1.66, 2.75, -0.27], ["O", -3.23, -0.02, -0.27], ["Nb", -2.64, 1.54, 1.11], ["Nb", 2.72, 1.48, 1.13], ["O", 1.62, -2.86, -0.28], ["Nb", -0.03, -3.13, 1.13], ["Nb", 0.08, 3.07, -1.28]]}}}, "notes": {"on all the methods": ["Charges from +2 to 0 were calculated, in a supercell of 80 atoms whose images lie 10.3 Å apart. There, at one mean-value k-point, away from Γ, VASP relaxed 28 defect structures with PBEsol, and then, with r²SCAN, the best at each charge that the defect held. A relaxation stops, often at its first step in the second functional, once it is predicted to gain under 4 meV more in the first or 8 meV in the second (16 after its first step), and that gain is counted. One that runs out of steps may have up to 50 meV left. The size correction (after Kumagai and Oba) uses a static permittivity of 24 to 40 by axis. Of the structures in PBEsol, 16 began from random distortions, at charges of +2 and +1, and three of these came to no usable end. Where PBEsol left other forms near the best there, the lowest few were relaxed in r²SCAN too. That stage found no clearly lower state that is counted.", "The 4f electrons of Gd are held in the core, so any band edge, level or trapping that they would bring is left out.", "Only the nearest neighbours are listed, so longer bonds may be left out.", "Every value leaves out spin–orbit coupling, which in r²SCAN narrows the host's gap by 0.04 eV (1%).", "The host was relaxed with its symmetry kept. On a coarser k-mesh that both codes took, VASP's gap with the supercell's PAW files differs from our DFT code's in HSE06 by −0.108 eV (−2.2%), and in DD-RSH-CAM by −0.125 eV (−2.1%). The conduction-band bottom is set by our DFT code's gap, so depths below it from VASP's cells would change by as much against VASP's own.", "DD-RSH-CAM's share of exact exchange comes from the electronic permittivity in r²SCAN, and wasn't made self-consistent. Fitted to the screening in the random-phase approximation on r²SCAN's bands, its inverse range is 1.40 Å⁻¹.", "The search can still miss a lower structure. In 91 settled defects of a random sample, twelve further random starting structures at each charge that they held lowered the least energy at some Fermi level by over 0.1 eV in 11, in r²SCAN's first supercell. The median of those falls was 0.4 eV (17% of the gap), and the largest 1.9 eV. Counting unstable charges too, 27 of 424 states fell by over 0.1 eV. This record's values include no such further random structures.", "To scale any error here, 0.1 eV is 2% of this crystal's gap in HSE06. The tests and other runs of ours that the methods' notes cite mostly used earlier builds of the programs."], "on r²SCAN": ["Aligned by the mean electrostatic potential, HSE06's valence-band top lies 0.71 eV below r²SCAN's, and its conduction-band bottom 0.38 eV above r²SCAN's, whose gap is 3.94 eV with the supercell's settings. Unless it is said below, a deep level stays put while those edges move, so its depth changes by that edge's shift.", "With r²SCAN, VASP also relaxed the states that are stable or nearly so in a larger supercell, of 190 atoms whose images lie 13.7 Å apart, and corrected them likewise. That changed their energies by +0.13 eV at +2, +0.10 eV at +1 and +0.02 eV at +1 with the electron trapped. The results include those changes, while the structures are the first cell's. Any other charge takes the change of the nearest one that was repeated without a trapped carrier. Counting from the valence-band top, the first cell alone gave (+2/+1) at 4.49 eV; (+1/0) not settled. Not all of that is settled. A still larger cell might move (+2/+1) and the formation energy by up to as much again, either way.", "It isn't known whether the defect can turn negative.", "At a charge of +2, it has 6 O at 2.18 to 2.43 Å, where Li had 6 O at 2.05 to 2.24 Å, and lies 0.4 Å off the site. At a charge of +1 the defect has the localised electron. 25% of its orbital is on one Nb, with 59% in all on six more Nb, up to 7.4 Å away. The first Nb's 6 bonds to O, of 1.88 to 2.16 Å, change by between −0.08 and +0.07 Å.", "The following capture's numbers are only for information, and aren't settled, since the energy of one of its two charges isn't. At a charge of +1 the defect can capture a hole from the valence-band top, which frees 4.38 eV. The atoms then move, by 1.7 amu^½ Å in mass-weighted distance, and give 0.64 eV to phonons, so the emission peaks at 3.74 eV. That relaxation includes its change of +0.13 eV from the first supercell to the larger one in r²SCAN. Of the first supercell's 0.51 eV, 0.29 eV is the correction for the cell's size, mostly for the ions' polarisation beyond it. The motion and its forces are only those within the cell. By the forces that set off that motion, the phonons' mean energy is 60 meV, and so the Huang–Rhys factor is 11. That makes the band 0.46 eV wide at half its height in the cold, and 0.51 eV at 300 K. The two states' parabolas cross 5.4 eV up, which is the classical barrier to capture without light. Any error in HSE06's gap passes into these energies.", "At a charge of +1 the electron is loosely trapped. In our tests such ones came out up to 1.1 eV deeper than in HSE06, so that charge's energy and levels aren't settled. Whether a charge more negative than +1 is stable isn't known, since that turns on an energy that this method can't give.", "These numbers aren't settled, and are only for information. With the Fermi level at the valence-band top, the formation energy came out at −2.09 eV at a charge of +1 and 2.93 eV or less at 0. A bound isn't a run's energy, but that of the next charge with a weakly bound carrier added. A localised carrier's energy is from an orbital of the distorted cell without it, and moves with its band edge from r²SCAN to HSE06. Counted from the valence-band top, the runs put the level (+2/+1) at 4.38 eV.", "O₂ is taken as no richer than at 1000 K and 1 bar, and all else is at 0 K. With the Fermi level less than 3.24 eV above the valence-band top its energy is below zero, so it would form until it had pushed the Fermi level back.", "In such a compound of Nb, HSE06's gap may be too wide as well as too narrow, and the levels' depths err with it. The edges' error also passes into the formation energies of charged states, and of those with a shallow or localised carrier.", "The chemical potentials rest on energies at 0 K in r²SCAN, by our DFT code, of the elements, the host and any competing phases, each relaxed within its symmetry and searched for lower magnetic states in small cells. Those phases were picked from lists of known and predicted crystals by earlier calculations and learned potentials' estimates, so one may have been missed. Unmeasured cells that seem to be only the host with a little of the guest weren't counted.", "The formation energy depends only on the difference between the two chemical potentials, and other pairs may give the same.", "In our DFT code's runs too the 4f electrons of Gd were held in the core, which can put a potential that is counted from the metal some tenths of an eV off."], "on HSE06": ["Our DFT code then relaxed the perfect cell and three of the defect's structures in HSE06, on the same lattice. The perfect cell's atoms moved by up to 0.06 Å, which gained 0.96 eV, and the defect's structures were given the same moves beforehand. The valence-band top and the gap of 5.13 eV are HSE06's by our DFT code for the crystal's own cell, whose atoms were relaxed likewise, but on a k-mesh and with its symmetry kept. That widened the gap by 0.10 eV.", "At each structure's end our DFT code searched for a lower electronic state, with the net spin free. The atoms were held in that search, so it can miss a state that is lower only once they have moved. For the states that count it found none more than 0.03 eV lower.", "With r²SCAN, VASP also relaxed the states that are stable or nearly so in a larger supercell, of 190 atoms whose images lie 13.7 Å apart, and corrected them likewise. That changed their energies by +0.13 eV at +2 and +0.02 eV at +1. HSE06 wasn't run in that cell, and its energies at those charges are given the same changes. A still larger cell might move a level by up to as much again, either way. Any other charge takes the change of the nearest one that was repeated without a trapped carrier. Where its own electron is spread and not trapped, that state takes the change of the one without it.", "It isn't known whether the defect can turn negative.", "Counting from the valence-band top, the study from r²SCAN's energies, in HSE06's gap of 5.03 eV on r²SCAN's structure, has (+2/+1) at 4.38 eV; (+1/0) not settled. That study's energy at a charge of +1 isn't plain r²SCAN's, whose self-interaction tends to spread a carrier. The trapped electron's energy is taken from its orbital, as calculated in the same structure without that carrier. Not all of that study's levels are settled.", "At a charge of +2, it has 6 O at 2.19 to 2.44 Å, where Li had 6 O at 2.09 to 2.26 Å, and lies 0.4 Å off the site. At a charge of +1, with one unpaired electron and 63% of the atoms' spin on four Nb, it has 6 O at 2.19 to 2.51 Å, where Li had 6 O at 2.09 to 2.26 Å, and lies 0.5 Å off the site.", "The defect's own relaxation in HSE06 gained 0.05 eV at +2 and 0.07 eV at +1. With self-interaction taken out, the study in r²SCAN traps an electron 0.65 eV from the conduction-band bottom, at a charge of +1. Methods can differ by half an eV or more on such a carrier, even on one structure.", "Of that relaxation, 0.22 eV is the correction for the cell's size, mostly for the ions' polarisation beyond it. The motion and its forces are only those within the cell. By the forces that set off that motion, the phonons' mean energy is 55 meV, and so the Huang–Rhys factor is 9.3. That makes the band 0.40 eV wide at half its height in the cold, and 0.45 eV at 300 K. The two states' parabolas cross 7.8 eV up, which is the classical barrier to capture without light. Any error in HSE06's gap passes into these energies. Stiff modes rule the phonons' mean energy, so the Huang–Rhys factor is a lower bound. This isn't the light of a transition within Gd's own d or f shells, which wasn't calculated. This hybrid's light, as it's calculated here, wasn't checked against measurement.", "In such a compound of Nb, HSE06's gap may be too wide as well as too narrow, and the levels' depths err with it."], "on DD-RSH-CAM": ["Our DFT code then relaxed the perfect cell and three of the defect's structures in DD-RSH-CAM, on the same lattice. The perfect cell's atoms moved by up to 0.08 Å, which gained 1.75 eV, and the defect's structures were given the same moves beforehand. The valence-band top and the gap of 6.19 eV are DD-RSH-CAM's by our DFT code for the crystal's own cell, whose atoms were relaxed likewise, but on a k-mesh and with its symmetry kept. That widened the gap by 0.16 eV. DD-RSH-CAM's share of exact exchange falls from 100% at short range to 20% at long range, which is the inverse of the crystal's electronic permittivity, and is half way between at 0.3 Å. Where a band edge is made of d levels whose shell isn't full, DD-RSH-CAM's gap can be far too wide: by 1 to 3 eV in the monoxides from MnO to NiO (Liu et al., 2020, J. Phys.: Condens. Matter 32, 015502). In our tests it is 0.7 eV too wide in TiO₂, whose shell is empty, and in LiCoO₂, whose cobalt has no moment, it is 6.5 eV where HSE06 gives 4.2.", "At each structure's end our DFT code searched for a lower electronic state, with the net spin free. The atoms were held in that search, so it can miss a state that is lower only once they have moved. For the states that count it found none more than 0.03 eV lower.", "With r²SCAN, VASP also relaxed the states that are stable or nearly so in a larger supercell, of 190 atoms whose images lie 13.7 Å apart, and corrected them likewise. That changed their energies by +0.13 eV at +2 and +0.02 eV at +1. DD-RSH-CAM wasn't run in that cell, and its energies at those charges are given the same changes. A still larger cell might move a level by up to as much again, either way. Any other charge takes the change of the nearest one that was repeated without a trapped carrier. Where its own electron is spread and not trapped, that state takes the change of the one without it.", "As the Fermi level rises through the gap, the defect's charge goes from +2 to +1, then 0. (+2/+1) lies 5.10 eV above the valence-band top and 1.09 eV below the conduction-band bottom. (+1/0) isn't settled: at a charge of 0, a further electron may well be held like the one before it, but this method can't show by how much. It isn't known whether the defect can turn negative.", "Counting from the valence-band top, the study from r²SCAN's energies, in HSE06's gap of 5.0 eV, has (+2/+1) at 4.38 eV; (+1/0) not settled. That puts (+2/+1) 0.65 eV below HSE06's conduction-band bottom. That study's energy at a charge of +1 isn't plain r²SCAN's, whose self-interaction tends to spread a carrier. The trapped electron's energy is taken from its orbital, as calculated in the same structure without that carrier. Not all of that study's levels are settled.", "At a charge of +2, it has 6 O at 2.21 to 2.45 Å, where Li had 6 O at 2.10 to 2.27 Å, and lies 0.4 Å off the site. At a charge of +1, with one unpaired electron and 63% of the atoms' spin on one Nb, it has 7 O at 2.20 to 2.68 Å, where Li had 6 O at 2.10 to 2.27 Å, and lies 0.5 Å off the site.", "The defect's own relaxation in DD-RSH-CAM gained 0.09 eV at +2 and 0.22 eV at +1. With self-interaction taken out, the study in r²SCAN traps an electron 0.65 eV from the conduction-band bottom, at a charge of +1. Methods can differ by half an eV or more on such a carrier, even on one structure.", "At a charge of +1 the defect can capture a hole from the valence-band top, which frees 5.10 eV. The atoms then move, by 2.3 amu^½ Å in mass-weighted distance, and give 0.80 eV to phonons, so the emission peaks at 4.30 eV. Of that relaxation, 0.15 eV is the correction for the cell's size, mostly for the ions' polarisation beyond it. The motion and its forces are only those within the cell. By the forces that set off that motion, the phonons' mean energy is 84 meV, and so the Huang–Rhys factor is 9.5. That makes the band 0.61 eV wide at half its height in the cold, and 0.63 eV at 300 K. The two states' parabolas cross 5.8 eV up, which is the classical barrier to capture without light. Any error in DD-RSH-CAM's gap passes into these energies. Stiff modes rule the phonons' mean energy, so the Huang–Rhys factor is a lower bound. This isn't the light of a transition within Gd's own d or f shells, which wasn't calculated. This hybrid's light, as it's calculated here, wasn't checked against measurement."]}, "run_times": ["HSE06 single point, with a search for lower states, in our DFT code, 2 runs (80 atoms): 111 to 359 s each on 8 vCPUs (AMD EPYC).", "HSE06 relaxation, with a search for lower states, in our DFT code, 4 runs (80 atoms): 281 to 2,406 s each on 8 vCPUs (AMD EPYC, Intel Xeon).", "HSE06 band edges of the host in our DFT code (10 atoms): 14 s on 16 vCPUs (AMD EPYC).", "HSE06 relaxation of the host's own cell in our DFT code (10 atoms): 31 s on 8 vCPUs (AMD EPYC).", "HSE06 band edges of the host in our DFT code (10 atoms): 104 s on 8 vCPUs (Intel Xeon).", "DD-RSH-CAM single point, with a search for lower states, in our DFT code, 2 runs (80 atoms): 384 to 435 s each on 8 vCPUs (AMD EPYC, Intel Xeon).", "DD-RSH-CAM relaxation, with a search for lower states, in our DFT code, 4 runs (80 atoms): 386 to 8,705 s each on 8 vCPUs (AMD EPYC, Intel Xeon).", "DD-RSH-CAM band edges of the host in our DFT code (10 atoms): 30 s on 16 vCPUs (AMD EPYC).", "DD-RSH-CAM relaxation of the host's own cell in our DFT code (10 atoms): 57 s on 8 vCPUs (AMD EPYC).", "DD-RSH-CAM band edges of the host in our DFT code (10 atoms): 84 s on 8 vCPUs (Intel Xeon).", "HSE06 single point of a reference in our DFT code, 2 runs (1 to 2 atoms): 10 to 27 s each on 8 vCPUs (AMD EPYC).", "r²SCAN single point, with a search for lower states, in our DFT code, 3 runs (80 atoms): 29 to 133 s each on 8 vCPUs (AMD EPYC, Intel Xeon).", "r²SCAN single point of a reference in our DFT code, 2 runs (1 to 2 atoms): 3 to 6 s each on 8 vCPUs (AMD EPYC)."]}